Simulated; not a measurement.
{"formula": "C32H26CrN6S8", "space_group": "P-1", "property": "Bader charges", "method": {"name": "r²SCAN+rVV10, with Bader's analysis of the density", "program": "our DFT code", "known_error": "In our tests on over 100 crystals, our DFT code's and VASP's mean charges of an element differed by 0.01 e in the median, and by about 0.3 e at most, in perchlorates, where our DFT code's match a calculation with all the electrons."}, "notes": ["Sites are numbered by element in the order of the structure's list, and are given only where an element's atoms differ by 0.05 e or more.", "A Bader charge is not an oxidation state: in a salt it's usually smaller, and in an alloy it also counts how the atoms share the space.", "Our own script averages the atoms' charges, and gives any maximum of the density on a bond between two like atoms of a non-metal or metalloid to those atoms.", "The remaining notes are on the crystal's structure and ground state.", "Without a U, the gap in r²SCAN+rVV10 of a compound with moments on an open d shell can be several times too narrow.", "r²SCAN+rVV10 can choose the wrong magnetic order, or give one to a crystal that really has none."], "caution": "The crystal's structure or ground state is in some doubt; see the notes after the results.", "values": {"mean_charges_e": {"N": -1.42, "H": 0.07, "Cr": 1.88, "C": 0.07, "S": 0.3}, "charges_of_unlike_sites_e": {"N1": -1.46, "N2": -1.34, "N3": -1.47, "H1": 0.09, "H2": 0.07, "H3": 0.04, "H4": 0.05, "H5": 0.07, "H6": 0.09, "H7": 0.05, "H8": 0.06, "H9": 0.07, "H10": 0.08, "H11": 0.07, "H12": 0.11, "H13": 0.09, "C1": -0.01, "C2": 0.45, "C3": 0.5, "C4": -0.15, "C5": 0.0, "C6": -0.02, "C7": -0.15, "C8": 0.48, "C9": -0.03, "C10": 0.58, "C11": -0.03, "C12": -0.01, "C13": -0.03, "C14": -0.35, "C15": 0.0, "C16": -0.03, "S1": 0.23, "S2": 0.34, "S3": 0.26, "S4": 0.37}, "mean_basin_volumes_Å3": {"N": 16.1, "H": 6.5, "Cr": 7.7, "C": 10.7, "S": 28.7}}, "structure": {"cell": {"a": 8.138, "b": 10.151, "c": 10.911, "alpha": 90.84, "beta": 90.72, "gamma": 74.12}, "sites": [["N", "2i", 0.0936, 0.1081, 0.8849], ["N", "2i", 0.165, 0.8176, 0.935], ["N", "2i", 0.1723, 0.0135, 0.1248], ["H", "2i", 0.0304, 0.2772, 0.0647], ["H", "2i", 0.0775, 0.1814, 0.3141], ["H", "2i", 0.0831, 0.3501, 0.3501], ["H", "2i", 0.0494, 0.9744, 0.632], ["H", "2i", 0.1318, 0.2244, 0.4646], ["H", "2i", 0.1531, 0.4952, 0.8677], ["H", "2i", 0.1383, 0.4664, 0.1883], ["H", "2i", 0.2048, 0.9969, 0.5273], ["H", "2i", 0.2596, 0.9645, 0.6825], ["H", "2i", 0.2484, 0.6659, 0.2238], ["H", "2i", 0.3337, 0.241, 0.1256], ["H", "2i", 0.3719, 0.8965, 0.9298], ["H", "2i", 0.4453, 0.3506, 0.8066], ["Cr", "1a", 0, 0, 0], ["C", "2i", 0.0497, 0.2607, 0.385], ["C", "2i", 0.1042, 0.7061, 0.9174], ["C", "2i", 0.1049, 0.1879, 0.8104], ["C", "2i", 0.1343, 0.7041, 0.581], ["C", "2i", 0.1837, 0.9397, 0.607], ["C", "2i", 0.2059, 0.5816, 0.8808], ["C", "2i", 0.2354, 0.7903, 0.579], ["C", "2i", 0.2855, 0.9904, 0.1971], ["C", "2i", 0.2733, 0.4546, 0.175], ["C", "2i", 0.3287, 0.8053, 0.9155], ["C", "2i", 0.3362, 0.5698, 0.1949], ["C", "2i", 0.3811, 0.5646, 0.8597], ["C", "2i", 0.3804, 0.3306, 0.1398], ["C", "2i", 0.4311, 0.5543, 0.5166], ["C", "2i", 0.4444, 0.6813, 0.8781], ["C", "2i", 0.4942, 0.4389, 0.8221], ["S", "2i", 0.1232, 0.2948, 0.7078], ["S", "2i", 0.2302, 0.5356, 0.5392], ["S", "2i", 0.4391, 0.9617, 0.2955], ["S", "2i", 0.4469, 0.7183, 0.5382]], "relaxed_in": "r²SCAN+rVV10", "starting_structure": "a measured one from the Crystallography Open Database"}, "ground_state": {"method": "r²SCAN+rVV10", "program": "our DFT code", "energy_above_hull_meV_per_atom": 215, "magnetic_order": "ferromagnetic", "kind_of_order_is_decided_in_this_method": false}, "notes_on_the_results": {"notes": ["The basins leave out 3% of the cell, where the density is under 0.001 electrons per bohr³.", "The remaining notes are on the crystal's structure and ground state.", "The magnetic order is undecided, since the lowest states are too close to rank with confidence."]}, "run_times": {"this_property": ["Our DFT code, r²SCAN+rVV10 single point with Bader charges (73 atoms, 64 k-points, spin-polarised): 2.9 min on 16 vCPUs (Intel Xeon)."]}}